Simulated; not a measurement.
{"formula": "C12H12N6O2", "space_group": "P2_1/c", "property": "orbital make-up of the electronic states", "method": {"name": "r²SCAN+rVV10, with Löwdin's projections of the states", "program": "our DFT code", "known_error": "In our tests on 61 crystals, our DFT code and VASP agreed within 0.05 eV on a centre and 1 point on a share nine times in ten, but another choice of orbitals often changes a share by 10 to 60% of itself, and typically moves a centre by 0.1 eV, or by 0.3 for an early metal's d and 0.7 for a metal's p."}, "notes": ["Our DFT code projects the states on free atoms' orbitals, made orthogonal by Löwdin's method, and our own script averages over energy, so counts and shares are approximate.", "A shell's centre is the mean energy of the middle 80% of its filled states, over all its element's atoms, and its marks are the means around their 10% and 90% points. Its count includes its share of the bonds, so a formally empty shell has one too.", "What a shell has below the lowest energy that is counted, as in the 2s bands of N, O and F, is left out, so its count can be short.", "Energies are from the valence-band top, and states are counted down to −12 eV. A shell may have gaps between its marks, so its centre is a mean and needn't be a level. Weight in a distant band can pull a mark far out, and the centre too.", "The shares of the highest filled and the lowest empty state are means over any states that are degenerate with them. Those within 0.3 eV can differ, since a flatter band nearby can outweigh that state.", "The rest of the states lies in shells that aren't named, such as most elements' outer s, or in no orbital, as between the atoms.", "The remaining notes are on the crystal's structure and ground state.", "In a crystal of molecules, the gap in r²SCAN+rVV10 was typically 35 to 45% narrower than by G₀W₀ in our tests."], "structure": {"cell": {"a": 4.687, "b": 16.303, "c": 8.327, "beta": 113.86}, "sites": [["C", "4e", 0.0613, 0.0875, 0.1752], ["C", "4e", 0.081, 0.5359, 0.485], ["C", "4e", 0.0945, 0.0882, 0.6393], ["C", "4e", 0.198, 0.7162, 0.7945], ["C", "4e", 0.2245, 0.1339, 0.7948], ["C", "4e", 0.3344, 0.6709, 0.9477], ["H", "4e", 0.0964, 0.5913, 0.2577], ["H", "4e", 0.091, 0.1498, 0.1353], ["H", "4e", 0.2169, 0.0369, 0.6137], ["H", "4e", 0.3168, 0.7313, 0.2696], ["H", "4e", 0.286, 0.0634, 0.2638], ["H", "4e", 0.5638, 0.687, 0.0447], ["O", "4e", 0.4919, 0.6181, 0.5726], ["N", "4e", 0.083, 0.1977, 0.8279], ["N", "4e", 0.1866, 0.6073, 0.9805], ["N", "4e", 0.3506, 0.549, 0.6098]], "relaxed_in": "r²SCAN+rVV10", "starting_structure": "a measured one from the Crystallography Open Database"}, "values": {"filled_shells": {"C 2p": {"electrons_per_atom": 2.7, "centre_eV": -5.16, "lower_mark_eV": -9.8, "upper_mark_eV": -1.0}, "H 1s": {"electrons_per_atom": 0.7, "centre_eV": -5.28, "lower_mark_eV": -9.5, "upper_mark_eV": -2.7}, "O 2p": {"electrons_per_atom": 4.1, "centre_eV": -5.22, "lower_mark_eV": -9.3, "upper_mark_eV": -0.7}, "N 2p": {"electrons_per_atom": 3.4, "centre_eV": -3.75, "lower_mark_eV": -9.2, "upper_mark_eV": -0.6}}, "shares_within_0.3_eV_of_the_valence_band_top_percent": {"N 2p": 39, "C 2p": 33, "O 2p": 17, "H 1s": 3, "the rest": 8}, "shares_within_0.3_eV_of_the_conduction_band_bottom_percent": {"N 2p": 49, "C 2p": 42, "O 2p": 3, "H 1s": 3, "the rest": 3}, "shares_of_the_highest_filled_state_percent": {"C 2p": 51, "O 2p": 26, "N 2p": 21, "H 1s": 1, "the rest": 1}, "shares_of_the_lowest_empty_state_percent": {"N 2p": 56, "C 2p": 38, "H 1s": 2, "the rest": 3}}, "ground_state": {"method": "r²SCAN+rVV10", "program": "our DFT code", "energy_above_hull_meV_per_atom": 353, "magnetic_order": "none"}, "notes_on_the_results": {"notes": ["The remaining notes are on the crystal's structure and ground state.", "Its volume ends 9% smaller than in the measured structure from which it began. The calculation leaves out thermal and zero-point expansion."]}, "run_times": {"this_property": ["Our DFT code, r²SCAN+rVV10 single point with density of states (64 atoms, 72 k-points, 384-point k-mesh for the density of states): 2.5 min on 16 vCPUs (Intel Xeon)."]}}